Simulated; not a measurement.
{"formula": "SrMnNiP2", "space_group": "I-4m2", "property": "relaxed structure and formation energy", "method": {"name": "r²SCAN", "program": "dft", "known_error": "On magnetic metals in our tests, it missed measured formation enthalpies by 0.08 eV per atom and volumes by 2% on average. Its competing phases and elements may have used any of our builds. Put on one zero, their energies agreed within 0.13 meV per atom in nine of ten, but about one magnetic run in fifty ended in another state."}, "notes": ["A learned potential took the relaxation's first steps, and DFT finished it. No distortion of lower symmetry was looked for, except any that an order of spins or orbitals brings, so the crystal may be unstable against one.", "The hull is built from a list of measured and predicted phases of these elements, in the same method. Most of those were relaxed by a learned potential and then loosely by DFT, which in a few left the potential's cell as it was.", "In our tests the cohesive energies of 22 transition metals missed by 0.4 eV per atom on average, and a compound carries its elements' errors in proportion.", "The states at the Fermi level are averaged over about 0.1 eV.", "Our list of phases has no other structure of this formula, so none was compared.", "r²SCAN can give a metal moments that are too large, or that the real one lacks, and can choose the wrong order."], "values": {"formation_energy_eV_per_atom": -0.896, "energy_above_hull_meV_per_atom": 38, "cohesive_energy_eV_per_atom": 4.19, "band_gap_eV": 0.0, "states_at_fermi_level_per_eV_per_atom": 0.35, "unenhanced_sommerfeld_coefficient_mJ_per_K2_per_mol_of_atoms": 0.82, "density_g_per_cm3": 4.88, "volume_Å3_per_atom": 17.92, "magnetic_order": "ferromagnetic", "kind_of_order_is_decided_in_this_method": true, "net_moment_μB_per_formula_unit": 3.0, "dimensions_of_bonding": 3, "is_polar": false, "nearest_neighbours_Å": {"Mn–P": 2.3, "Ni–P": 2.3, "Sr–P": 3.25}, "neighbours": {"Sr": "8 P at 3.25 Å [SrP₈ cube]", "Mn": "4 P at 2.30 Å and 4 Ni at 2.75 Å [MnP₄ tetrahedron, angles 107 to 115°]", "Ni": "4 P at 2.30 Å and 4 Mn at 2.75 Å [NiP₄ tetrahedron, angles 107 to 115°]", "P": "2 Mn at 2.30 Å, 2 Ni at 2.30 Å and 4 Sr at 3.25 Å"}, "shortest_distances_of_other_pairs_Å": {"Sr–Mn": 3.54, "Sr–Ni": 3.54, "Sr–Sr": 3.89, "Mn–Mn": 3.89, "Ni–Ni": 3.89}, "lowest_mixture_of_other_formulas": [{"formula": "SrMn2P2", "space_group": "I4/mmm", "share_of_atoms": 0.5, "formation_energy_eV_per_atom": -0.997, "structure_is_by_analogy": true}, {"formula": "SrNi5P3", "space_group": "Cmcm", "share_of_atoms": 0.36, "formation_energy_eV_per_atom": -0.764, "structure_is_from": "the Materials Project"}, {"formula": "Sr3P4", "space_group": "Fdd2", "share_of_atoms": 0.14, "formation_energy_eV_per_atom": -1.147, "structure_is_from": "the Materials Project"}], "energy_above_that_mixture_meV_per_atom": 38}, "structure": {"cell": {"a": 3.894, "c": 11.815}, "sites": [["Sr", "2a", 0, 0, 0], ["Mn", "2c", 0, 0.5, 0.25], ["Ni", "2d", 0, 0.5, 0.75], ["P", "4e", 0, 0, 0.3542]], "relaxed_in": "r²SCAN", "before_relaxation": {"source": "a calculated one from the Open Quantum Materials Database", "space_group": "I-4m2", "cell": {"a": 3.77, "c": 11.846}, "sites": [["Sr", "2a", 0, 0, 0], ["Mn", "2c", 0, 0.5, 0.25], ["Ni", "2d", 0, 0.5, 0.75], ["P", "4e", 0, 0, 0.3515]]}}, "notes_on_the_results": {"notes": ["Through its 8 P, Sr shares faces with 4 Sr, edges with 4 Sr, 4 Mn and 4 Ni, and corners with 8 Mn and 8 Ni. Through its 4 P, Mn shares edges with 4 Sr and 4 Ni, and corners with 8 Sr and 4 Mn (Mn–P–Mn 115°). Through its 4 P, Ni shares edges with 4 Sr and 4 Mn, and corners with 8 Sr and 4 Ni (Ni–P–Ni 115°).", "The formation energy is relative to fcc Sr (ferromagnetic in r²SCAN, unlike the real metal; the moments lower that metal by about 8 meV per Sr atom), antiferromagnetic δ-Mn (lower in r²SCAN than its usual form), ferromagnetic fcc Ni and black P (measured enthalpies usually start from red P or else from white P, which lies higher).", "The relaxed crystal is itself among the listed phases, one from OQMD."]}, "run_times": {"relaxation_and_ground_state": ["The learned potential PET-OMat, first guess at the structure, which DFT may not use (5 atoms): 11 s on 4 vCPUs (AMD EPYC).", "r²SCAN single point, 9 runs (spin-polarised): from 7 s (5 atoms, 100 k-points) to 44 s (10 atoms, 486 k-points) on 4 vCPUs (AMD EPYC), summing to 3.4 min.", "r²SCAN single point, 4 runs (spin-polarised): from 15 s (10 atoms, 288 k-points, light settings) to 35 s (20 atoms, 392 k-points) on 16 vCPUs (AMD EPYC), summing to 95 s.", "r²SCAN relaxation (5 atoms, 512 k-points, spin-polarised, 6 steps): 23 s on 4 vCPUs (AMD EPYC).", "r²SCAN relaxation, 4 runs (spin-polarised): from 20 s (10 atoms, 486 k-points, 5 steps) to 72 s (20 atoms, 392 k-points, 4 steps) on 16 vCPUs (AMD EPYC), summing to 2.4 min.", "r²SCAN single point with band energies (5 atoms, 1,568 k-points, bands at 210 k-points, spin-polarised): 13 s on 16 vCPUs (AMD EPYC).", "r²SCAN single point with band energies (5 atoms, 1,568 k-points, bands at 17 k-points, spin-polarised): 25 s on 4 vCPUs (AMD EPYC).", "Together these used 85 vCPU-minutes."]}}